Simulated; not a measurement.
{"formula": "TaMnFeAl", "space_group": "F-43m", "property": "surface energy and work function", "of": {"face": "(1 1 1)", "terminations": ["Ta, with Fe at 0.88 Å beneath it as cut", "Mn, with Al at 0.88 Å beneath it as cut"]}, "method": {"name": "r²SCAN on a slab", "program": "dft", "known_error": "In our r²SCAN tests on four faces of Fe and Ni, work functions were 0.25 to 1.0 eV too low, and Fe's mean surface energy matched measurement; other magnets' are untested."}, "notes": ["The slab was started in the crystal's magnetic order, and no other was tried at the face.", "The surface stress is rough: in our test on one face of a metal, it went from 0.8 to 1.9 N/m with the mesh and the thickness.", "The moments are sizes, for each element's outermost atoms, however deep those lie. Each is within a sphere whose radius is about 0.4 of its atom's shortest bond, so a change in that bond at the face changes the value by that alone.", "The cut breaks 18.5 Mn–Fe (3.06 Å), 18.5 Ta–Al (3.06 Å), 18.5 Ta–Mn (2.65 Å), 6.2 Fe–Al (2.65 Å), 6.2 Mn–Al (2.65 Å) and 6.2 Ta–Fe (2.65 Å) bonds per nm², for the two new faces together.", "The slab's two sides differ, so its energy and stress are their means, and any pair of numbers is in the order of the terminations.", "The slab is bare and stoichiometric. A learned potential (PET-OMat) chose its cut and starting positions, from which r²SCAN relaxed it, with its middle held. A reconstruction may have been missed, and no other thickness was tried.", "The values leave out spin–orbit coupling.", "The remaining notes are on the crystal's structure and ground state.", "r²SCAN puts the magnetic metals Cr, Fe and Co too low in energy beside many of their compounds, so one that has been made can seem unstable, most of all where that element is among its competing phases.", "r²SCAN can give a metal moments that are too large, or that the real one lacks, and can choose the wrong order."], "structure": {"cell": {"a": 6.119}, "sites": [["Ta", "4a", 0, 0, 0], ["Mn", "4c", 0.25, 0.25, 0.25], ["Fe", "4d", 0.75, 0.75, 0.75], ["Al", "4b", 0.5, 0.5, 0.5]], "relaxed_in": "r²SCAN", "starting_structure": "a calculated one from the Open Quantum Materials Database", "slab": {"atoms": 12, "thickness_A": 10.6, "surface_cell": {"a": 4.33, "b": 4.33, "gamma": 120.0}}}, "values": {"mean_surface_energy_J_per_m2": 2.37, "work_function_eV": [3.79, 3.19], "mean_tensile_surface_stress_averaged_over_directions_N_per_m": 3.6, "outer_atoms_move_out_from_slab_middle_A": [{"Ta": -0.26}, {"Mn": -0.04}], "moment_within_spheres_of_topmost_atoms_μB": [{"Ta": 0.62, "Fe": 1.75, "Mn": 2.27}, {"Ta": 0.56, "Fe": 2.56, "Mn": 3.92}], "their_moment_within_spheres_in_the_crystal_μB": [{"Ta": 0.57, "Fe": 2.54, "Mn": 3.32}, {"Ta": 0.57, "Fe": 2.54, "Mn": 3.32}]}, "ground_state": {"method": "r²SCAN", "program": "dft", "energy_above_hull_meV_per_atom": 74, "magnetic_order": "ferrimagnetic"}, "run_times": {"this_property": ["The learned potential PET-OMat, first guess at the structure, which DFT may not use (4 atoms): 12 s on 4 vCPUs (AMD EPYC).", "The learned potential PET-OMat, screening and relaxations of candidate slabs, 3 runs (at most 96 atoms): from 15 s (1 face) to 59 s (8 faces) on 16 vCPUs (AMD EPYC), summing to 90 s.", "r²SCAN relaxation in a fixed cell, 3 runs (spin-polarised, cell with vacuum): from 21 s (12 atoms, 81 k-points, 6 steps) to 58 s (20 atoms, 54 k-points, 5 steps) on 16 vCPUs (Intel Xeon), summing to 2.1 min.", "r²SCAN single point, 3 runs (spin-polarised, cell with vacuum): from 25 s (12 atoms, 169 k-points) to 94 s (20 atoms, 117 k-points) on 16 vCPUs (Intel Xeon), summing to 2.9 min.", "r²SCAN single point, 3 runs (4 atoms, spin-polarised): from 3.4 min (3,211 k-points) to 6.6 min (3,510 k-points) on 4 vCPUs (Intel Xeon), summing to 14 min.", "Together these used 2.7 vCPU-hours.", "These runs were for 3 cuts of its faces together."]}}